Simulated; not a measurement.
{"formula": "MgCd3Te4", "space_group": "Amm2", "property": "surface energy and band edges", "of": {"face": "(0 0 1)", "terminations": ["half a plane of MgCd, with 2 Te at 1.61 Å beneath it as cut", "half a plane of MgCd, with 2 Te at 1.60 Å beneath it as cut"]}, "method": {"name": "r²SCAN+rVV10 on a slab, with HSE06 for the band edges that are marked so", "program": "dft", "known_error": "In our tests on ten faces, ionisation energies were on average 0.4 eV off in HSE06 and 0.8 in r²SCAN, and up to 1.1 and 1.7 too low (MgO), and seven faces' affinities 0.3 and 0.4 eV off on average, and up to 0.9 and 1.2; the surface energy is untested."}, "notes": ["The band edges are the crystal's own, and leave out the face's states in the gap, which either side may hold.", "The cut leaves half of one plane on each side, and a face that ends in a whole plane can have very different values.", "The cut breaks 4.7 Cd–Te (2.82 Å) and 4.7 Mg–Te (2.79 Å) bonds per nm², for the two new faces together.", "The slab's two sides differ, so its energy and stress are their means, and any pair of numbers is in the order of the terminations.", "The slab is bare and stoichiometric. A learned potential (PET-OMat) chose its cut and starting positions, from which r²SCAN+rVV10 relaxed it, with its middle held. A reconstruction may have been missed.", "The remaining notes are on the crystal's structure and ground state.", "The gap in r²SCAN+rVV10 is typically 20 to 30% too narrow, by our tests.", "With spin–orbit coupling a gap in r²SCAN+rVV10 is usually too narrow, so it needn't be nearer the real one than the gap without."], "caution": "Some of these results are doubtful; see the notes after them.", "structure": {"cell": {"a": 4.596, "b": 9.184, "c": 12.992}, "sites": [["Mg", "2a", 0, 0, 0], ["Cd", "2a", 0, 0, 0.498], ["Cd", "4e", 0.5, 0.2488, 0.249], ["Te", "2b", 0.5, 0, 0.1212], ["Te", "2b", 0.5, 0, 0.6239], ["Te", "4d", 0, 0.247, 0.8752]], "relaxed_in": "r²SCAN+rVV10", "starting_structure": "a calculated one, made by putting other elements into a structure from the Materials Project or the Crystallography Open Database and relaxing it with the learned potential PET-OMat", "slab": {"atoms": 48, "thickness_A": 19.5, "surface_cell": {"a": 9.18, "b": 9.19, "gamma": 90.0}}}, "values": {"mean_surface_energy_J_per_m2": 0.51, "ionisation_energy_eV": [5.94, 5.93], "electron_affinity_eV": [4.41, 4.4], "ionisation_energy_hse06_eV": [6.16, 6.15], "electron_affinity_hse06_eV": [4.24, 4.23], "filled_surface_states_above_valence_top_eV": 0.26, "mean_tensile_surface_stress_averaged_over_directions_N_per_m": -0.1, "outer_atoms_move_out_from_slab_middle_A": [{"Mg": -2.67, "Cd": -1.33}, {"Mg": -2.69, "Cd": -1.35}]}, "ground_state": {"method": "r²SCAN+rVV10", "program": "dft", "energy_above_hull_meV_per_atom": 2, "magnetic_order": "none"}, "notes_on_the_results": {"notes": ["Relaxing forms new Mg–Te bonds of 3.12 Å in place of severed ones.", "It moves Mg atoms by up to 2.7 Å, so the values are of a face that has rearranged, and may no longer end as it was cut.", "The values leave out spin–orbit coupling, which takes the crystal's gap from 1.53 to 1.28 eV, and can move both band edges.", "Another cut of this face gives 0.46 J/m², as the mean of its two sides."]}, "run_times": {"this_property": ["The learned potential PET-OMat, first guess at the structure, which DFT may not use (8 atoms): 8 s on 4 vCPUs (Intel Xeon).", "The learned potential PET-OMat, screening and relaxations of candidate slabs, 3 runs (at most 128 atoms): from 24 s (1 face) to 2.2 min (13 faces) on 16 vCPUs, summing to 3.2 min.", "r²SCAN+rVV10 single point, 12 runs (cell with vacuum): from 18 s (32 atoms, 9 k-points) to 48 s (40 atoms, 10 k-points) on 16 vCPUs (AMD EPYC), summing to 6.7 min.", "r²SCAN+rVV10 single point, 10 runs: from 11 s (8 atoms, 60 k-points) to 2.6 min (24 atoms, 10 k-points, cell with vacuum) on 4 vCPUs, summing to 7.9 min.", "r²SCAN+rVV10 relaxation in a fixed cell, 9 runs (cell with vacuum): from 22 s (24 atoms, 8 k-points, 4 steps) to 80 s (40 atoms, 8 k-points, 5 steps) on 16 vCPUs (AMD EPYC), summing to 7.8 min.", "r²SCAN+rVV10 relaxation in a fixed cell (24 atoms, 8 k-points, cell with vacuum, 6 steps): 2.6 min on 4 vCPUs (Intel Xeon 6975P-C).", "r²SCAN+rVV10 single point with band energies, 5 runs (cell with vacuum): from 56 s (48 atoms, 9 k-points, bands at 12 k-points) to 98 s (40 atoms, 10 k-points, bands at 18 k-points) on 16 vCPUs (AMD EPYC), summing to 6.3 min.", "r²SCAN+rVV10 single point with band energies (8 atoms, 45 k-points, bands at 1 k-point): 10 s on 4 vCPUs (AMD EPYC).", "HSE06 single point with band energies (8 atoms, 45 k-points, bands at 1 k-point): 20 s on 16 vCPUs (AMD EPYC).", "HSE06 single point, 5 runs (cell with vacuum): from 4.7 min (24 atoms, 3 k-points) to 34 min (32 atoms, 4 k-points) on 16 vCPUs (AMD EPYC), summing to 82 min.", "Together these used 29 vCPU-hours.", "These runs were for 5 cuts of its faces together."]}}